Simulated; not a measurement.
{"formula": "ZrCrAl6", "space_group": "P4/mmm", "property": "magnetic ordering temperature, exchange couplings and magnons", "method": {"name": "r²SCAN linear response, with a classical Monte Carlo", "program": "The DFT code and UppASD 6.0.2"}, "notes": ["The spins are turned slightly, with all the electrons free to relax, and the energy is mapped on E = −Σ J e·e over pairs of unit vectors, so a positive J favours parallel spins.", "The model leaves out anisotropy, which can hold a collinear order against a small gain.", "The Curie–Weiss temperature is much rougher than an ordering temperature, and can have the wrong sign where couplings compete.", "A coupling's neighbours are the number of such pairs that an atom of its first site has, on average.", "The remaining notes are on the crystal's structure and ground state.", "r²SCAN puts the magnetic metals Cr, Fe and Co too low in energy beside many of their compounds, so one that has been made can seem unstable, most of all where that element is among its competing phases.", "r²SCAN can give a metal moments that are too large, or that the real one lacks, and can choose the wrong order."], "caution": "Some of these results are doubtful; see the notes after them.", "structure": {"cell": {"a": 3.897, "c": 8.471}, "sites": [["Zr", "1a", 0, 0, 0], ["Cr", "1d", 0.5, 0.5, 0.5], ["Al", "1b", 0, 0, 0.5], ["Al", "1c", 0.5, 0.5, 0], ["Al", "4i", 0, 0.5, 0.2634]], "relaxed_in": "r²SCAN", "starting_structure": "a guess, made by putting other elements into a structure that a learned potential had relaxed, and scaling its cell"}, "values": {"curie_temperature_K": null, "mean_field_temperature_K": null, "curie_weiss_temperature_K": 854, "model_keeps_the_order": false, "magnon_bandwidth_meV": null, "mean_spins_with_what_they_induce_μB": {"Cr": 2.41}, "chief_couplings": [{"pair": "Cr–Cr", "distance_Å": 3.9, "neighbours": 4, "J_meV": 72.2}, {"pair": "Cr–Cr", "distance_Å": 5.51, "neighbours": 4, "J_meV": -3.8}, {"pair": "Cr–Cr", "distance_Å": 7.79, "neighbours": 4, "J_meV": -6.5}, {"pair": "Cr–Cr", "distance_Å": 8.71, "neighbours": 8, "J_meV": -3.7}, {"pair": "Cr–Cr", "distance_Å": 9.32, "neighbours": 8, "J_meV": 3.9}, {"pair": "Cr–Cr", "distance_Å": 10.11, "neighbours": 8, "J_meV": -3.4}]}, "ground_state": {"method": "r²SCAN", "program": "dft", "energy_above_hull_meV_per_atom": 29, "magnetic_order": "ferromagnetic", "kind_of_order_is_decided_in_this_method": false}, "notes_on_the_results": {"notes": ["In this calculation it is a metal.", "All of one atom's couplings add up to: Cr +221 meV. The model fades them out between 12 and 24 Å, and each sum is of the faded ones, though the chief couplings are given whole.", "Cooled in UppASD, the model ends in another collinear order, 5.6 meV per spin below this order. That gain is 4.8% of the cooled state's energy. In that state the Cr–Cr pairs at 9.32 Å that are parallel in this order have a mean cosine of −1.00, and the Cr–Cr pairs at 10.11 Å that are parallel in this order have a mean cosine of −1.00.", "In a classical Monte Carlo (UppASD) the cooled state orders at 404 K, against 897 K in mean field. Since that state isn't the collinear order that was calculated, neither of its temperatures is given as a value. Couplings from small turns may not hold so far from the calculated order, so they suggest only that turning some spins would lower it. The order's stiffness depends on distant couplings, which fade out of the model between 12 and 24 Å, so the Monte Carlo's figure is rough.", "The response is on a k-mesh of 1,014 points, with a smearing of 0.1 eV.", "A metal's distant couplings converge slowly. In our test on 142 metals of up to 16 atoms, by the force theorem, a k-mesh 1.5 times as fine, with the couplings faded out by 36 Å, changed the mean-field temperature by a median 1%. It changed those stiffnesses and magnon speeds that we would give as values by a median 3%, and one in ten by over 14%, and it reversed the order's stability against small turns in 9 of the metals.", "The remaining notes are on the crystal's structure and ground state.", "The magnetic order is undecided, since the lowest states are too close to rank with confidence."]}, "run_times": {"this_property": ["r²SCAN single point (8 atoms, 128 k-points, spin-polarised, light settings): 8 s on 4 vCPUs (AMD EPYC).", "r²SCAN single point with exchange couplings (8 atoms, 1,014 k-points, spin-polarised): 4.8 min on 4 vCPUs (Intel Xeon).", "UppASD, classical Heisenberg Monte Carlo temperature scan with the model's ground state (1 spin and 222 couplings per cell, supercells of some thousands of spins): 5.2 min on 2 vCPUs (Intel Xeon).", "Together these used 30 vCPU-minutes."]}}